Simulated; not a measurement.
{"formula": "RbInThBr6", "space_group": "P-31c", "property": "band gap", "method": {"name": "HSE06, without phonons or spin–orbit coupling, but for the values that name the coupling", "program": "dft"}, "notes": ["HSE06's band edges were sought on its k-mesh, at points where the ground state's bands lie at or near their edges, and where its own levels pointed to a narrower gap. So a place that symmetry doesn't fix is usually taken from those bands, and is only rough.", "The change that spin–orbit coupling makes to the gap is from HSE06 made self-consistent with it.", "Coordinates of k are in the reciprocal axes of the conventional cell."], "structure": {"cell": {"a": 8.111, "c": 12.941}, "sites": [["Rb", "2b", 0, 0, 0], ["In", "2c", "1/3", "2/3", 0.25], ["Th", "2d", "2/3", "1/3", 0.25], ["Br", "12i", 0.0381, 0.3841, 0.6257]], "relaxed_in": "r²SCAN+rVV10", "starting_structure": "a calculated one from the Alexandria database"}, "values": {"band_gap_eV": 4.4, "gap_type": "indirect, but nearly direct", "valence_top_at": "near k = (0.52, −0.26, 0.07)", "conduction_bottom_at": "near k = (0.17, 0.17, 0.33)", "least_direct_gap_eV": 4.41, "least_direct_gap_at": "near k = (0.52, −0.26, 0.07)", "band_gap_with_spin_orbit_eV": 4.3, "gap_type_with_spin_orbit": "indirect", "least_direct_gap_with_spin_orbit_eV": 4.33}, "ground_state": {"method": "r²SCAN+rVV10", "program": "dft", "energy_above_hull_meV_per_atom": 58, "band_gap_eV": 3.42, "band_gap_with_spin_orbit_eV": 3.31, "magnetic_order": "none"}, "notes_on_the_results": {"notes": ["At their nearest, the two edges' k-points lie 0.24 Å⁻¹ apart."], "on_the_method": {"known_error": "In our tests on ten ionic halides to which it gave 4 to 6 eV, HSE06 was 1.1 to 2.6 eV narrower than the measured band gap."}}, "run_times": {"this_property": ["HSE06 single point with band energies, 2 runs (18 atoms, bands at 3 k-points): 57 s (2×2×2 k-mesh) and 71 s (12 k-points) on 16 vCPUs (Intel Xeon).", "HSE06+SOC single point with band energies (18 atoms, 2×2×2 k-mesh, bands at 3 k-points): 3.0 min on 32 vCPUs (Intel Xeon).", "Together these used 2.2 vCPU-hours."]}}